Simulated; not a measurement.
{"formula": "K3Y3TiS8", "space_group": "R-3m", "property": "relaxed structure and formation energy", "method": {"name": "r²SCAN+rVV10", "program": "dft"}, "notes": ["A learned potential took the relaxation's first steps, and DFT finished it. No distortion of lower symmetry was looked for, except any that an order of spins or orbitals brings, so the crystal may be unstable against one.", "The hull is built from a list of measured and predicted phases of these elements, in the same method. Most of those were relaxed by a learned potential and then loosely by DFT, which in a few left the potential's cell as it was.", "In our tests the cohesive energies of 22 transition metals missed by 0.4 eV per atom on average, and a compound carries its elements' errors in proportion.", "A label such as S1 counts that element's sites, in the structure's order.", "The formation energy is relative to bcc K, hcp Y (ferromagnetic in r²SCAN+rVV10, unlike the real metal; the moments lower that metal by about 40 meV per Y atom), ω-Ti (lower in r²SCAN+rVV10 than its usual form) and orthorhombic S₈.", "Our list of phases has no other structure of this formula, so none was compared.", "The gap in r²SCAN+rVV10 is typically 20 to 30% too narrow, by our tests."], "values": {"formation_energy_eV_per_atom": -2.029, "energy_above_hull_meV_per_atom": 39, "cohesive_energy_eV_per_atom": 5.05, "band_gap_eV": 1.53, "gap_is_direct": true, "least_direct_gap_eV": 1.53, "density_g_per_cm3": 2.94, "volume_Å3_per_atom": 25.95, "magnetic_order": "none", "dimensions_of_bonding": 3, "is_polar": false, "nearest_neighbours_Å": {"Ti–S": 2.5, "Y–S": 2.71, "K–S": 3.13}, "neighbours": {"K": "6 S (2 at 3.13 and 4 at 3.15 Å)", "Y": "6 S (2 at 2.71 and 4 at 2.74 Å) [YS₆ octahedron, angles 79 to 101°]", "Ti": "6 S at 2.50 Å [TiS₆ octahedron]", "S1": "3 Y at 2.71 Å and 3 K at 3.13 Å", "S2": "1 Ti at 2.50 Å, 2 Y at 2.74 Å and 2 K at 3.15 Å"}, "shortest_distances_of_other_pairs_Å": {"K–K": 3.9, "Y–Y": 3.9, "Y–Ti": 3.9}, "lowest_mixture_of_other_formulas": [{"formula": "KYS2", "space_group": "R-3m", "share_of_atoms": 0.8, "formation_energy_eV_per_atom": -2.206, "structure_is_from": "the Materials Project"}, {"formula": "TiS2", "space_group": "P-3m1", "share_of_atoms": 0.2, "formation_energy_eV_per_atom": -1.515, "structure_is_from": "the Materials Project"}], "energy_above_that_mixture_meV_per_atom": 39}, "structure": {"cell": {"a": 7.799, "c": 22.168}, "sites": [["K", "9d", 0.5, 0, 0.5], ["Y", "9e", 0.5, 0, 0], ["Ti", "3a", 0, 0, 0], ["S", "6c", 0, 0, 0.265], ["S", "18h", 0.1528, 0.8472, 0.0635]], "relaxed_in": "r²SCAN+rVV10", "before_relaxation": {"source": "a calculated one from the Alexandria database", "space_group": "R-3m", "cell": {"a": 7.853, "c": 22.52}, "sites": [["K", "9d", 0.5, 0, 0.5], ["Y", "9e", 0.5, 0, 0], ["Ti", "3a", 0, 0, 0], ["S", "6c", 0, 0, 0.2657], ["S", "18h", 0.1526, 0.8474, 0.0626]]}}, "notes_on_the_results": {"notes": ["Through its 6 S, Y shares edges with 4 Y and 2 Ti. Through its 6 S, Ti shares edges with 6 Y. That count leaves out K.", "No moments survive from a start with parallel spins.", "The band gap is direct, at Γ."], "on_the_method": {"known_error": "On compounds with a large volume per atom in our tests, it missed measured formation enthalpies by 0.06 eV per atom and volumes by 1.7% on average. Its competing phases and elements may have used any of our builds. Put on one zero, their energies agreed within 0.13 meV per atom in nine of ten, but about one magnetic run in fifty ended in another state."}}, "run_times": {"relaxation_and_ground_state": ["The learned potential PET-MAD, first guess at the structure, which DFT may not use (15 atoms): 7 s on 4 vCPUs (AMD EPYC).", "r²SCAN+rVV10 single point, 2 runs (15 atoms): 15 s (25 k-points, spin-polarised) and 20 s (100 k-points) on 4 vCPUs (Intel Xeon).", "r²SCAN+rVV10 relaxation (15 atoms, 25 k-points, 5 steps): 17 s on 4 vCPUs (Intel Xeon).", "r²SCAN+rVV10 single point with band energies (15 atoms, 25 k-points, bands at 38 k-points): 10 s on 16 vCPUs (Intel Xeon).", "r²SCAN+rVV10 single point with band energies (15 atoms, 25 k-points, bands at 3 k-points): 11 s on 4 vCPUs (Intel Xeon).", "Together these used 7.3 vCPU-minutes."]}}